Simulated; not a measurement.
{"formula": "Y6MgFe2", "space_group": "Immm", "property": "plasma frequency and Fermi velocity", "method": {"name": "r²SCAN", "program": "The DFT code and BoltzTraP2 26.3.1", "known_error": "In our tests on 28 metals, its plasma frequencies missed the measured ones by 13% in the median and were mostly too high, most of all in the magnets Fe and FeSn, at 1.7 and 2.6 times the measured."}, "notes": ["BoltzTraP2 interpolated the bands from 512 irreducible k-points. The sums over the Fermi surface are at 300 K, without spin–orbit coupling. The plasma frequency is Drude's, unscreened. All electrons are taken to have one mean free path λ, which isn't calculated. Correlations that make electrons heavier are left out.", "These are the figures of the magnetic order that is given, and can change much with that order.", "The remaining notes are on the crystal's structure and ground state.", "r²SCAN puts the magnetic metals Cr, Fe and Co too low in energy beside many of their compounds, so one that has been made can seem unstable, most of all where that element is among its competing phases.", "r²SCAN can give a metal moments that are too large, or that the real one lacks, and can choose the wrong order."], "structure": {"cell": {"a": 9.675, "b": 9.701, "c": 10.307}, "sites": [["Y", "8l", 0, 0.2093, 0.2313], ["Y", "8m", 0.2965, 0, 0.3111], ["Y", "8n", 0.287, 0.1864, 0], ["Mg", "2a", 0, 0, 0], ["Mg", "2c", 0.5, 0.5, 0], ["Fe", "4g", 0, 0.3786, 0], ["Fe", "4j", 0.5, 0, 0.1081]], "relaxed_in": "r²SCAN", "starting_structure": "a calculated one from the Alexandria database"}, "values": {"plasma_frequency_eV": 1.66, "rms_fermi_velocity_1e5_m_per_s": 1.67, "resistivity_times_mean_free_path_1e-16_ohm_m2": 32.7, "lowest_plasma_frequency_eV": 1.38, "highest_plasma_frequency_eV": 2.04, "resistivity_times_mean_free_path_along_best_axis_1e-16_ohm_m2": 23.4, "resistivity_times_mean_free_path_along_worst_axis_1e-16_ohm_m2": 42.1, "spin_polarisation_of_current_percent": 11}, "ground_state": {"method": "r²SCAN", "program": "dft", "energy_above_hull_meV_per_atom": 58, "magnetic_order": "ferromagnetic"}, "notes_on_the_results": {"notes": ["The plasma frequency is 2.04 eV along a, 1.48 along c and 1.38 along b, with a root mean square of 1.66.", "The resistivity times λ is 23.4 × 10⁻¹⁶ Ω m² along a, 39.7 along c and 42.1 along b, with a harmonic mean of 32.7.", "The mean plasma frequency is 1.24 eV for the majority spin and 1.10 eV for the minority spin, which add in squares. In these sums the two spins have 0.39 and 0.62 states per eV and atom, with root-mean-square velocities of 2.00 and 1.42 × 10⁵ m/s. With one relaxation time, the current's spin polarisation is 11%, in favour of the majority spin."]}, "run_times": {"this_property": ["r²SCAN single point with band energies, 8 runs (18 atoms, 192 k-points, spin-polarised): from 37 s (bands at 38 k-points) to 95 s (bands at 320 k-points) on 16 vCPUs (AMD EPYC), summing to 9.3 min.", "BoltzTraP2, band interpolation and Boltzmann transport, 4 runs (18 atoms): from 5 s (23 bands, 512 irreducible k-points) to 6 s (23 bands, 216 irreducible k-points) on 4 vCPUs (AMD EPYC), summing to 23 s.", "Together these used 2.5 vCPU-hours."]}}